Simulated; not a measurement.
{"formula": "K3Ta2AsSe11", "space_group": "Cc", "property": "the gap in a hybrid made for molecules, with unscreened exchange at long range", "method": {"name": "a long-range corrected hybrid, starting from the crystal as relaxed in r²SCAN+rVV10", "program": "dft", "settings": {"hybrid": "LC-wPBE"}, "run_in": "LC-ωPBE", "as_run": ["The DFT code calculated the crystal as relaxed in r²SCAN+rVV10, with no atom moved, in LC-ωPBE, which has no exact exchange at short range and 100% at long range, on PBE."], "in_general": "CAM-B3LYP (Yanai et al., 2004) and LC-ωPBE (Vydrov and Scuseria, 2006) lack a crystal's screening. Spin–orbit coupling and zero-point motion are left out. Allowing for those, in our tests CAM-B3LYP's gaps were 1 to 3 eV too wide in semiconductors and main-group oxides, and LC-ωPBE's 4 to 5, reaching 5 and 7 with partly filled d shells. CAM-B3LYP was within about 1 eV in alkali halides and alkaline-earth fluorides. The DFT code gives the levels and the moments. Our own scripts find the band edges, taking levels between the k-mesh's points from a like hybrid of shorter range."}, "notes": ["The DFT code calculated the crystal as relaxed in r²SCAN+rVV10, with no atom moved, in LC-ωPBE, which has no exact exchange at short range and 100% at long range, on PBE."], "values": {"band_gap_by_LC-ωPBE_in_eV": 6.56}, "structure": {"cell": {"a": 14.902, "b": 12.882, "c": 9.946, "beta": 100.61}, "sites": [["K", "4a", 0, 0.0674, 0], ["K", "4a", 0.1174, 0.417, 0.7547], ["K", "4a", 0.2431, 0.0751, 0.6626], ["Ta", "4a", 0.1988, 0.2286, 0.2728], ["Ta", "4a", 0.3832, 0.2921, 0.0878], ["As", "4a", 0.4604, 0.1495, 0.8173], ["Se", "4a", 0.0372, 0.1703, 0.6742], ["Se", "4a", 0.087, 0.3117, 0.0724], ["Se", "4a", 0.1174, 0.3497, 0.4268], ["Se", "4a", 0.1271, 0.076, 0.3299], ["Se", "4a", 0.2031, 0.2019, 0.0127], ["Se", "4a", 0.2986, 0.4656, 0.0264], ["Se", "4a", 0.3078, 0.4062, 0.2521], ["Se", "4a", 0.332, 0.248, 0.4838], ["Se", "4a", 0.3683, 0.1554, 0.2945], ["Se", "4a", 0.3915, 0.3159, 0.8284], ["Se", "4a", 0.395, 0.0922, 0.0123]], "relaxed_in": "r²SCAN+rVV10", "starting_structure": "a measured one from the Crystallography Open Database"}, "notes_on_the_results": {"notes": ["Band gap (LC-ωPBE): 6.56 eV, indirect, from a point near k = (0.44, 0, 0.27) to a point near k = (0.85, 0, −0.58). At their nearest, the two edges' k-points lie 0.21 Å⁻¹ apart. The least direct gap is 6.62 eV, at a point near k = (0.73, 0.07, −0.58). r²SCAN+rVV10's own gap is 1.45 eV, from a point near k = (0, 0.65, 0) to a point near k = (0.85, 0, −0.58), and its least direct gap is 1.50 eV. Here k is in the reciprocal axes of the conventional cell."]}, "run_times": {"this_calculation": ["LC-ωPBE single point (34 atoms, 9 k-points): 3.5 min on 32 vCPUs (AMD EPYC).", "The DFT code, double-range-separated hybrid single point with band energies (34 atoms, 9 k-points, bands at 8 k-points): 10 min on 32 vCPUs (Intel Xeon).", "Together these used 7.4 vCPU-hours."]}}